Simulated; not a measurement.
{"formula": "BaLaNiTe3", "space_group": "Cmcm", "property": "magnetic ground state among collinear orders", "method": {"name": "r²SCAN+rVV10", "program": "dft", "known_error": "On insulators without a U in our tests, it told rightly whether a magnet has a net moment or is an antiferromagnet in 124 of 135, missed measured ordered moments by 0.4 μB on average, and gave an order to 9 of 22 that really have none. Its competing phases and elements may have used any of our builds. Put on one zero, their energies agreed within 0.13 meV per atom in nine of ten, but about one magnetic run in fifty ended in another state."}, "notes": ["The moments are spins alone, and a site's is that within a sphere whose radius is about 0.4 of its atom's shortest bond.", "The values with spin–orbit coupling rest on a further run, with no atom moved and the spins started along c. All the others leave it out.", "The ground state's band edges weren't searched for again with spin–orbit coupling, so its gap with that may be too wide. The ground state's two gaps alone don't show whether spin–orbit coupling has inverted the bands.", "r²SCAN's large moments can open a gap in a chalcogenide or pnictide of Fe, Co or Ni that is really a metal, as FeSe is, though a real gap may also be over twice as wide."], "caution": "Some of these results are doubtful; see the notes after them.", "structure": {"cell": {"a": 4.559, "b": 14.32, "c": 12.037}, "sites": [["Ba", "4c", 0, 0.2546, 0.25], ["La", "4a", 0, 0, 0], ["Ni", "4c", 0, 0.5352, 0.25], ["Te", "4c", 0, 0.9389, 0.25], ["Te", "8f", 0, 0.3564, 0.5732]], "relaxed_in": "r²SCAN+rVV10", "starting_structure": "a calculated one from the Alexandria database"}, "values": {"magnetic_order": "antiferromagnetic", "kind_of_order_is_decided_in_this_method": true, "net_moment_μB_per_formula_unit": 0.0, "site_moments_μB": {"Ni": [0.85, -0.85]}, "with_spin_orbit": {"sizes_of_spin_moments_μB": {"Ni": 0.85}}, "without_it_on_the_same_k_points": {"sizes_of_spin_moments_μB": {"Ni": 0.85}}, "list_of_orders_from_another_structure_or_filling": [{"order": "spins opposed in none of the Ni–Ni pairs at 4.53 Å, half at 5.97 Å and none at 7.68 Å", "energy_meV_per_magnetic_atom": -8.9}, {"order": "spins opposed in none of the Ni–Ni pairs at 4.53 Å, half at 5.97 Å and all at 7.68 Å", "energy_meV_per_magnetic_atom": -3.0}, {"order": "the ground state's order (spins opposed in all of the Ni–Ni pairs at 4.53 Å, none at 5.97 Å and half at 7.68 Å)", "energy_meV_per_magnetic_atom": -0.8}, {"order": "parallel spins", "energy_meV_per_magnetic_atom": 0}]}, "ground_state": {"method": "r²SCAN+rVV10", "program": "dft", "energy_above_hull_meV_per_atom": 105}, "notes_on_the_results": {"notes": ["By their coarse meshes of k-points, the list's energies can be several meV off.", "The runs in the list of orders had another structure, spin state or filling of the orbitals than the ground state, so their energies don't measure the coupling of its spins.", "Spins are opposed in all of the Ni–Ni pairs at 4.56 Å and in none at 6.10 Å. The spins form alternating (110) layers, 4.3 Å apart.", "This is the lowest state found from ten collinear starts. The list's distances and energies, per Ni, are from rougher runs with fewer k-points, on the structure to which parallel spins first relaxed. With the two compared states relaxed and with the full k-points, this state lies 5.6 meV per Ni below parallel spins. The order that is lowest in the list ends 3.9 meV per Ni above this one. The list leaves out further states, from +1.1 up.", "Parallel spins gain 24 meV per Ni by a distortion that changes the crystal's symmetry, to which an opposed order led, and the comparison allows for that."]}}